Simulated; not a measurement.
{"formula": "NiGeO3", "space_group": "Pmma", "property": "relaxed structure and formation energy", "method": {"name": "r²SCAN+U (U = 2.4 eV on Ni)", "program": "dft", "known_error": "On oxides and halides with a U in our tests, it missed measured formation enthalpies by 0.03 eV per atom and volumes by 1% on average. Its competing phases and elements may have used any of our builds. Put on one zero, their energies agreed within 0.13 meV per atom in nine of ten, but about one magnetic run in fifty ended in another state."}, "notes": ["A learned potential took the relaxation's first steps, and DFT finished it. No distortion of lower symmetry was looked for, except any that an order of spins or orbitals brings, so the crystal may be unstable against one.", "The hull is built from a list of measured and predicted phases of these elements, in the same method. Most of those were relaxed by a learned potential and then loosely by DFT, which in a few left the potential's cell as it was.", "The energies of the metals with a U, and of O₂, F₂ and Cl₂, each have a shift that is fitted to measured formation enthalpies.", "A label such as O1 counts that element's sites, in the structure's order.", "The formation energy is relative to Ni's fitted energy, diamond Ge and O₂'s fitted energy.", "Its gap is called direct or indirect in the zone of the magnetic cell, which is twice as large as the crystal's primitive cell and folds its bands.", "In our tests on oxides of divalent Mn or Ni, the gap in r²SCAN with a U was mostly too narrow, by up to 1.8 eV.", "r²SCAN+U can choose the wrong magnetic order, or give one to a crystal that really has none."], "structure": {"cell": {"a": 7.802, "b": 3.007, "c": 4.713}, "sites": [["Ni", "2a", 0, 0, 0], ["Ge", "2f", 0.25, 0.5, 0.4694], ["O", "2e", 0.25, 0, 0.6889], ["O", "4j", 0.0751, 0.5, 0.2424]], "relaxed_in": "r²SCAN+U (U = 2.4 eV on Ni)", "before_relaxation": {"source": "a calculated one from the Open Quantum Materials Database", "space_group": "Pmma", "cell": {"a": 8.012, "b": 2.988, "c": 4.685}, "sites": [["Ni", "2a", 0, 0, 0], ["Ge", "2f", 0.25, 0.5, 0.4631], ["O", "2e", 0.25, 0, 0.6902], ["O", "4j", 0.0766, 0.5, 0.2387]]}}, "values": {"formation_energy_eV_per_atom": -1.568, "energy_above_hull_meV_per_atom": 118, "band_gap_eV": 1.79, "gap_is_direct": false, "least_direct_gap_eV": 2.05, "density_g_per_cm3": 5.39, "volume_Å3_per_atom": 11.05, "magnetic_order": "antiferromagnetic", "kind_of_order_is_decided_in_this_method": true, "net_moment_μB_per_formula_unit": 0.0, "dimensions_of_bonding": 3, "is_polar": false, "nearest_neighbours_Å": {"Ge–O": 1.73, "Ni–O": 1.98}, "neighbours": {"Ni": "6 O (4 at 1.98 and 2 at 2.44 Å) [NiO₆ octahedron, uneven bonds, angles 81 to 99°]", "Ge": "4 O (2 at 1.73 and 2 at 1.82 Å) [GeO₄ tetrahedron, angles 104 to 111°]", "O1": "2 Ge at 1.82 Å (111° apart) and 2 Ni at 2.44 Å", "O2": "1 Ge at 1.73 Å and 2 Ni at 1.98 Å"}, "shortest_distances_of_other_pairs_Å": {"Ni–Ni": 3.01, "Ge–Ge": 3.01, "Ni–Ge": 3.31}, "lowest_mixture_of_other_formulas": [{"formula": "Ni2GeO4", "space_group": "Fd-3m", "share_of_atoms": 0.7, "formation_energy_eV_per_atom": -1.587, "structure_is_from": "the Materials Project"}, {"formula": "GeO2", "space_group": "P4_2/mnm", "share_of_atoms": 0.3, "formation_energy_eV_per_atom": -1.917, "structure_is_from": "the Materials Project"}], "energy_above_that_mixture_meV_per_atom": 118}, "notes_on_the_results": {"notes": ["Through its 6 O, Ni shares edges with 2 Ni, and corners with 2 Ni (Ni–O–Ni 106°) and 8 Ge. Through its 4 O, Ge shares corners with 8 Ni and 2 Ge (Ge–O–Ge 111°).", "Another structure of this formula, one built by analogy with a form of MnGeO₃, in space group R-3, lies 92 meV per atom below the crystal. That structure has a formation energy of −1.661 eV per atom and 9.6 Å³ per atom, and is listed with 10 atoms in its primitive cell. On its own mesh of k-points, that structure's gap is 3.5 eV in r²SCAN+U (a full calculation may find another magnetic order, and a gap that differs by about 1 eV).", "Occupations of the d shells' natural orbitals, out of 1 for each spin, with U = 2.4 eV on Ni: Ni, majority 1.00 × 3, 0.99 × 2 and minority 1.00 × 2, 0.99, 0.18, 0.08."]}, "run_times": {"relaxation_and_ground_state": ["The learned potential PET-OMat, first guess at the structure, which DFT may not use (10 atoms): 12 s on 4 vCPUs (AMD EPYC).", "r²SCAN+U single point, 19 runs: from 13 s (10 atoms, 80 k-points, spin-polarised) to 53 s (20 atoms, 48 k-points, spin-polarised, light settings) on 4 vCPUs, summing to 11 min.", "r²SCAN+U search for the lowest filling of the orbitals (10 atoms, 30 k-points, spin-polarised, light settings): 94 s on 4 vCPUs (Intel Xeon).", "r²SCAN+U relaxation, 3 runs (10 atoms): from 14 s (72 k-points, 2 steps) to 52 s (80 k-points, spin-polarised, 8 steps) on 4 vCPUs (Intel Xeon), summing to 93 s.", "r²SCAN+U relaxation, 7 runs: from 7 s (10 atoms, 384 k-points, 2 steps) to 77 s (20 atoms, 192 k-points, spin-polarised, 5 steps) on 16 vCPUs (Intel Xeon), summing to 4.3 min.", "r²SCAN+U single point with band energies, 2 runs (20 atoms, 192 k-points, spin-polarised): 17 s (bands at 8 k-points) and 48 s (bands at 63 k-points) on 16 vCPUs (Intel Xeon).", "Together these used 2.4 vCPU-hours."]}}